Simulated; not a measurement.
{"formula": "ZrCo", "space_group": "Pm-3m", "property": "relaxed structure and ground state", "method": {"name": "optB86b-vdW", "program": "VASP 6.6.1", "in_general": "The crystal is relaxed with density functional theory in VASP, a plane-wave PAW code, using optB86b-vdW, a nonlocal van der Waals functional, with spin. DFT starts from a learned potential's guess (PET-MAD or PET-OMat) where that lies near the starting structure, and from the starting structure too where the guess goes far. A few collinear magnetic orders are tried wherever a moment survives, and the relaxation keeps the starting symmetry unless such an order lowers it. All this is at 0 K, for perfectly ordered crystals, without zero-point energy, spin–orbit coupling or a Hubbard U. VASP gives the energies, forces and stresses, and our own optimiser moves the atoms and the cell, with the stress corrected for the finite cutoff.", "caveats": ["This functional's exchange is a GGA's, which makes a magnetic insulator's gap far too narrow, or closes it. In our test rev-vdW-DF2 gave NiCl₂ 1.0 eV, where HSE06 gave 4.2."]}, "notes": ["This functional's exchange is a GGA's, which makes a magnetic insulator's gap far too narrow, or closes it. In our test rev-vdW-DF2 gave NiCl₂ 1.0 eV, where HSE06 gave 4.2."], "caution": "Some of these results are doubtful; see the notes after them.", "values": {"volume_Å3_per_atom": 15.85, "density_g_per_cm3": 7.86, "formation_energy_eV_per_atom": -0.314, "band_gap_eV": 0.0, "magnetic_order": "ferromagnetic", "net_spin_moment_μB_per_formula_unit": 0.76, "largest_atomic_spin_moment_μB": 0.85}, "structure": {"cell": {"a": 3.165}, "sites": [["Zr", "1a", 0, 0, 0], ["Co", "1b", 0.5, 0.5, 0.5]], "relaxed_in": "optB86b-vdW", "starting_structure": "a measured one from the Crystallography Open Database", "before_relaxation": {"space_group": "Pm-3m", "cell": {"a": 3.194}, "sites": [["Zr", "1a", 0, 0, 0], ["Co", "1b", 0.5, 0.5, 0.5]]}}, "measured": ["Measured at an unlisted temperature: a = 3.194 Å (Vestnik Moskovskogo Universiteta, Khimiya 23, 35, 1968; COD 1524036). The relaxed volume is 2.7% smaller."], "notes_on_the_results": {"notes": ["Relaxed ZrCo: space group Pm-3m, 2 atoms in the primitive cell, 15.85 Å³ per atom, 7.86 g/cm³", "Neighbours: Zr has 8 Co at 2.74 Å and 6 Zr at 3.16 Å. Co has 8 Zr at 2.74 Å and 6 Co at 3.16 Å.", "Formation energy: −0.314 eV per atom, from hcp Zr (space group P6_3/mmc) and ferromagnetic hcp Co (space group P6_3/mmc).", "Magnetism: undecided, since the lowest states are too close to rank with confidence. One has opposed spins and no net moment, and the results here are for another, which is ferromagnetic, with a net moment of 0.76 μB per formula unit (μ₀M = 0.279 T). The moments within atomic spheres, whose radii are about 0.4 of each atom's shortest bond and so grow with it, are Zr −0.04, Co 0.85 μB.", "This is the lowest state found from five collinear starts. On the structure relaxed from parallel spins, rougher runs with fewer k-points give the states these energies in meV per Co, by the share of Co–Co pairs that are opposed: parallel, −12.5; all at 3.18 Å (0.7 μB on Co), −11.8; 2/3 at 3.18 Å (0.6 μB on Co), −5.8; 1/3 at 3.18 Å (0.5 μB on Co), −3.8; no moments, 0. With each relaxed and with the full k-points, the best other state lies 2.3 meV per Co higher.", "Band gap (optB86b-vdW): none, so it is a metal. The density of states at the Fermi level, averaged over about 0.1 eV, is 1.11 per eV per atom. Its spin polarisation is 0%."]}, "run_times": {"this_calculation": ["The learned potential PET-OMat, first guess at the structure, which DFT may not use (2 atoms): 5 s on 4 vCPUs (AMD EPYC).", "VASP, optB86b-vdW single point, 19 runs: from 17 s (2 atoms, 1,372 k-points, light settings) to 3.8 min (4 atoms, 864 k-points, spin-polarised, light settings) on 16 vCPUs, summing to 18 min.", "The learned potential PET-OMat, finite-difference Hessian to precondition DFT's relaxation, 12 runs: from 4 s (2 atoms) to 6 s (4 atoms) on 4 vCPUs (AMD EPYC), summing to 57 s.", "VASP, optB86b-vdW relaxation, 13 runs: from 71 s (2 atoms, 3,456 k-points, 3 steps) to 28 min (4 atoms, 12×12×12 k-mesh, spin-polarised, 3 steps) on 16 vCPUs, summing to 1.8 h.", "VASP, optB86b-vdW relaxation, unconverged (2 atoms, 1,458 k-points, spin-polarised, 26 steps): 5.9 min on 16 vCPUs (AMD EPYC).", "VASP, optB86b-vdW single point with band energies (2 atoms, 3,456 k-points, bands at 140 k-points, spin-polarised): 62 s on 16 vCPUs (Intel Xeon).", "Together these used 35 vCPU-hours."]}}